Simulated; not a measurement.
{"formula": "Zr5Si2P2", "space_group": "Cmce", "property": "electric field gradients and quadrupole couplings", "method": {"name": "r²SCAN", "program": "dft", "known_error": "In our tests on 74 crystals, 83 quadrupole couplings of various elements lay typically 10% from the measured ones, and within 25% four times in five, though small ones can be far off."}, "notes": ["The gradients are for atoms at rest. Vzz is the tensor's principal value of largest size. A coupling is the size of eQVzz/h, for the isotope's tabulated quadrupole moment Q (Stone, IAEA, INDC(NDS)-0833, 2021). A site's number counts its element's sites in the structure's order."], "caution": "Some of these results are doubtful; see the notes after them.", "values": {"sites": {"Zr1": {"Vzz_1e21_V_per_m2": 3.53, "asymmetry": 0.1, "Vzz_axis": "along a (towards a neighbouring P)", "isotope": "91Zr", "quadrupole_coupling_size_MHz": 15.0, "highest_NQR_line_MHz": 4.5}, "Zr2": {"Vzz_1e21_V_per_m2": -3.14, "asymmetry": 0.73, "Vzz_axis": "at 42° to its shortest bond (to P)", "isotope": "91Zr", "quadrupole_coupling_size_MHz": 13.4, "highest_NQR_line_MHz": 3.7}, "Si": {"Vzz_1e21_V_per_m2": 2.33, "asymmetry": 0.42}, "P": {"Vzz_1e21_V_per_m2": 1.47, "asymmetry": 0.93}}}, "structure": {"cell": {"a": 13.407, "b": 7.041, "c": 6.987}, "sites": [["Zr", "4a", 0, 0, 0], ["Zr", "16g", 0.1388, 0.1672, 0.3356], ["Si", "8f", 0, 0.125, 0.6245], ["P", "8d", 0.2005, 0, 0]], "relaxed_in": "r²SCAN", "starting_structure": "a calculated one from the Alexandria database"}, "ground_state": {"method": "r²SCAN", "program": "dft", "energy_above_hull_meV_per_atom": 0, "magnetic_order": "none"}, "notes_on_the_results": {"notes": ["At Si and P, a coarser mesh of k-points may change the gradient by up to a quarter, or by 0.04 × 10²¹ V/m² where it is small.", "Where the asymmetry is near 1, Vzz's sign and axis say little."]}, "run_times": {"this_property": ["r²SCAN single point with electric field gradients, 2 runs (18 atoms): 13 s (300 k-points) and 14 s (640 k-points) on 16 vCPUs (AMD EPYC)."]}}